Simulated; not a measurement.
{"formula": "HgCdSe2", "space_group": "P3m1", "property": "dielectric response", "method": {"name": "r²SCAN perturbation theory for the field, and r²SCAN+rVV10 finite displacements for the vibrations, at 0 K", "program": "dft", "known_error": "In our tests against measurements, in r²SCAN, electronic permittivities were typically 5% off (81 crystals)."}, "caution": "Some of these results are doubtful; see the notes after them.", "values": {"static_permittivity": null, "electronic_permittivity": null, "ionic_permittivity": null, "refractive_index": null, "principal_refractive_indices": null, "birefringence": null, "reflectance_below_the_gap": null, "electronic_polarisability_Å3_per_formula_unit": null, "static_permittivity_tensor": null, "electronic_permittivity_tensor": null, "born_charges_e": null, "infrared_active_frequencies_cm-1": null, "permittivity_that_each_adds": null, "other_optical_frequencies_cm-1": null, "highest_polar_longitudinal_frequency_cm-1": null}, "structure": {"cell": {"a": 4.332, "c": 7.069}, "sites": [["Hg", "1a", 0, 0, 0], ["Cd", "1b", "1/3", "2/3", 0.4972], ["Se", "1a", 0, 0, 0.3769], ["Se", "1b", "1/3", "2/3", 0.8725]], "relaxed_in": "r²SCAN+rVV10", "starting_structure": "a calculated one from the Open Quantum Materials Database"}, "ground_state": {"method": "r²SCAN+rVV10", "program": "dft", "energy_above_hull_meV_per_atom": 18, "magnetic_order": "none"}, "notes_on_the_results": {"notes": ["The numbers that follow are only as calculated, and are too unsure to count as results. In r²SCAN+rVV10 the gap is only 0.10 eV, just under our limit of 0.1 eV, below which the response to a field may not be converged.", "Electronic permittivity ε∞, with the ions held: 10.97 in the plane of a and b and 9.34 along c, with a mean of 10.43. Well below the gap and above the vibrations, the mean gives a refractive index of 3.229, and the birefringence is 0.256, with the lower index for a field along c. The least direct gap is only 0.10 eV in r²SCAN+rVV10, whose gaps are usually too narrow, so the electronic permittivity and the figures that grow with it may be too large. In our tests r²SCAN's ε∞ was 7% above measurement in GaAs, but 29% in Cu₂O, whose band edge has d states.", "Born charges in e, as means over directions: Hg +2.87, Cd +2.27 (principal values +2.14, +2.14 and +2.53), Se1 −2.36, Se2 −2.78. For a shift and a field along c they are +2.68, +2.53, −2.62 and −2.59.", "Static permittivity, with the ions free and the cell held: 17.6 in the plane of a and b and 15.0 along c, with a mean of 16.7. Of the 6.31 that the ions add to the mean permittivity, 2.78 comes from the vibration at 134 cm⁻¹ (kinetic energy 76% Se and 22% Hg), 1.57 from that at 147 cm⁻¹ (60% Se and 35% Cd) and 0.92 from that at 22 cm⁻¹ (37% Cd, 35% Hg and 28% Se). The polar vibrations' mean frequency, weighted by what each adds and taken over inverse squares, is 54 cm⁻¹.", "Optical vibrations at Γ, without the longitudinal shift, in cm⁻¹: 22* (×2), 99*, 134* (×2), 147*, 173* (×2), 185*. Those marked * are infrared-active. The lowest optical vibration's kinetic energy is 37% Cd, 35% Hg and 28% Se, and the highest one's 89% Se. With the field that a long polar wave brings, the highest frequency in any direction is 189 cm⁻¹, and that vibration's kinetic energy is 70% Se and 29% Cd.", "Spin–orbit coupling closes the gap in r²SCAN+rVV10, so these values, which leave it out, may be far off.", "The remaining notes are on the crystal's structure and ground state.", "In r²SCAN+rVV10, a gap as narrow as this crystal's is often half the real one, or less."]}, "run_times": {"this_property": ["r²SCAN+rVV10 finite-difference Γ-point phonons with their ground state (4 atoms, 450 k-points): 30 s on 16 vCPUs (AMD EPYC).", "r²SCAN DFPT permittivity and Born charges with their ground state (4 atoms, 450 k-points, 2,187-point k-mesh for the density and further k-points of its own for the field's response): 36 s on 16 vCPUs (AMD EPYC).", "Together these used 18 vCPU-minutes."]}}